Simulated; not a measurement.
{"series": "dissociative adsorption, as the crystal changes (reaction: B₂H₆(g) → BH₃* + BH₃(g); face: (111)-2×2 with adatoms; cover of the other sites: none; site: an adatom and the nearest rest atom)", "what_changes": "the crystal", "about": "These values are gathered from the members' own records, and the series may have further members that aren't given here. A pair of members is compared in the methods that have both. The methods disagree on it if two put it in opposite orders, each by more than any stated margin, and it's otherwise too close to tell if one is within that margin. Signs are counted likewise. A percentage is null where the mean size is within the margin. Agreement between methods doesn't show that they're right.", "quantities": [{"quantity": "the adsorption energy, in eV", "methods_and_checks": ["Plane-wave PAW DFT on slabs in the DFT code, with no zero-point terms. A learned potential proposed the structures, r²SCAN+rVV10 converged them, and any other method is a single point on those. This sort of step missed our check against measurements. Against 3 measured activation energies of hydrides' and HCl's sticking on Si(001) and Ge(001), with zero-point terms added and the lowest of our mechanisms for each, r²SCAN+rVV10 was off by 0.33 eV on average (98% of their mean size), and too low in each. On the same structures the error was 0.26 eV (77%) in HSE06-D3(BJ), 0.21 eV (62%) in rev-vdW-DF2, 0.19 eV (57%) in RPBE. An apparent activation energy of sticking is only a rough measure of the saddle's energy from the gas. RPBE has no dispersion term, so can put a state that dispersion binds, as it does a large adsorbed molecule, far too high. The methods' agreement is therefore also counted without it."], "members": [{"member": "Ge, at an adatom and the nearest rest atom (bare Ge and bare Ge)", "r²SCAN+rVV10": -0.29, "HSE06-D3(BJ)": -0.37, "rev-vdW-DF2": -0.28, "RPBE": 0.16}, {"member": "Si, at an adatom and the nearest rest atom (bare Si and bare Si)", "note": "Its own record lists a doubt.", "r²SCAN+rVV10": -0.29, "HSE06-D3(BJ)": -0.37, "rev-vdW-DF2": -0.32, "RPBE": 0.17}], "agreement": {"margin": 0.03, "all methods but RPBE": {"on_each_member's_sign": {"agree": 2, "disagree": 0}, "on_each_pair's_order": {"agree": 0, "disagree": 0, "too_close_to_tell": 1}}, "all methods": {"on_each_member's_sign": {"agree": 0, "disagree": 2}, "on_each_pair's_order": {"agree": 0, "disagree": 0, "too_close_to_tell": 1}}, "HSE06-D3(BJ) against r²SCAN+rVV10": {"on_each_member's_sign": {"agree": 2, "disagree": 0}, "on_each_pair's_order": {"agree": 0, "disagree": 0, "too_close_to_tell": 1}, "mean_difference": -0.08, "mean_absolute_difference_as_percent_of_the_mean_size": 27.6, "mean_absolute_difference_in_changes_between_members_as_percent_of_their_mean_size": null}, "rev-vdW-DF2 against r²SCAN+rVV10": {"on_each_member's_sign": {"agree": 2, "disagree": 0}, "on_each_pair's_order": {"agree": 0, "disagree": 0, "too_close_to_tell": 1}, "mean_difference": -0.01, "mean_absolute_difference_as_percent_of_the_mean_size": 6.9, "mean_absolute_difference_in_changes_between_members_as_percent_of_their_mean_size": null}, "RPBE against r²SCAN+rVV10": {"on_each_member's_sign": {"agree": 0, "disagree": 2}, "on_each_pair's_order": {"agree": 0, "disagree": 0, "too_close_to_tell": 1}, "mean_difference": 0.455, "mean_absolute_difference_as_percent_of_the_mean_size": 156.9, "mean_absolute_difference_in_changes_between_members_as_percent_of_their_mean_size": null}}}, {"quantity": "the reaction energy, in eV", "methods_and_checks": ["Plane-wave PAW DFT on slabs in the DFT code, with no zero-point terms. A learned potential proposed the structures, r²SCAN+rVV10 converged them, and any other method is a single point on those. This sort of step missed our check against measurements. Against 3 measured activation energies of hydrides' and HCl's sticking on Si(001) and Ge(001), with zero-point terms added and the lowest of our mechanisms for each, r²SCAN+rVV10 was off by 0.33 eV on average (98% of their mean size), and too low in each. On the same structures the error was 0.26 eV (77%) in HSE06-D3(BJ), 0.21 eV (62%) in rev-vdW-DF2, 0.19 eV (57%) in RPBE. An apparent activation energy of sticking is only a rough measure of the saddle's energy from the gas. RPBE has no dispersion term, so can put a state that dispersion binds, as it does a large adsorbed molecule, far too high. The methods' agreement is therefore also counted without it."], "members": [{"member": "Ge, at an adatom and the nearest rest atom (bare Ge and bare Ge)", "r²SCAN+rVV10": 0.89, "HSE06-D3(BJ)": 0.88, "rev-vdW-DF2": 0.93, "RPBE": 1.08}, {"member": "Si, at an adatom and the nearest rest atom (bare Si and bare Si)", "note": "Its own record lists a doubt.", "r²SCAN+rVV10": 0.55, "HSE06-D3(BJ)": 0.57, "rev-vdW-DF2": 0.51, "RPBE": 0.71}], "agreement": {"margin": 0.03, "all methods but RPBE": {"on_each_member's_sign": {"agree": 2, "disagree": 0}, "on_each_pair's_order": {"agree": 1, "disagree": 0}}, "all methods": {"on_each_member's_sign": {"agree": 2, "disagree": 0}, "on_each_pair's_order": {"agree": 1, "disagree": 0}}, "HSE06-D3(BJ) against r²SCAN+rVV10": {"on_each_member's_sign": {"agree": 2, "disagree": 0}, "on_each_pair's_order": {"agree": 1, "disagree": 0}, "mean_difference": 0.005, "mean_absolute_difference_as_percent_of_the_mean_size": 2.1, "mean_absolute_difference_in_changes_between_members_as_percent_of_their_mean_size": 8.8}, "rev-vdW-DF2 against r²SCAN+rVV10": {"on_each_member's_sign": {"agree": 2, "disagree": 0}, "on_each_pair's_order": {"agree": 1, "disagree": 0}, "mean_difference": 0.0, "mean_absolute_difference_as_percent_of_the_mean_size": 5.6, "mean_absolute_difference_in_changes_between_members_as_percent_of_their_mean_size": 23.5}, "RPBE against r²SCAN+rVV10": {"on_each_member's_sign": {"agree": 2, "disagree": 0}, "on_each_pair's_order": {"agree": 1, "disagree": 0}, "mean_difference": 0.175, "mean_absolute_difference_as_percent_of_the_mean_size": 24.3, "mean_absolute_difference_in_changes_between_members_as_percent_of_their_mean_size": 8.8}}}]}